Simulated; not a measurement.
{"property": "how strain changes a hop's barrier", "host": "fcc Ag", "formula": "Ag", "defect": "Zn on a site of Ag paired with a vacancy of Ag", "symbol": "Zn_Ag–v_Ag", "method": "Plane-wave PAW DFT, in a supercell of 108 sites with 4×4×4 k-points, Methfessel–Paxton smearing of 0.2 eV and the defect's own symmetry, at 0 K and without vibrations, dispersion or spin–orbit coupling. The starts are the lowest form and the highest saddle of the lowest path for long-range travel that a search with elastic bands had found in r²SCAN, without strain and with an older build. That path keeps the vacancy within 4.2 Å of the guest. PBEsol relaxed the atoms to 0.005 eV/Å without strain, and to 0.01 at each strain of the series. The saddle, to twice those forces, came from a minimum-mode search on 2×2×2 k-points that tested its curvature and order once but not its ends, and was mostly followed by relaxations across that mode and our own Newton steps along it. r²SCAN and RPBE each moved the atoms again, without strain. Each method has its own lattice and elastic constants, and its cutoff's middle is 390 eV in PBEsol, 450 eV in r²SCAN and 390 eV in RPBE. Each relaxed cell was searched for lower electronic states of that symmetry. A strained one starts from the unstrained structure and magnetic order, so another form may come lower under strain. Dipoles come from the stress less the perfect supercell's, averaged over the defect's own symmetry.", "known_error": "This kind missed its check against measurements. The main methods missed five measured migration volumes, all small and four of them in metals, by 93% of their mean size on average, and one in its sign. PBEsol came within 15% on average of ten activation volumes of diffusion in Cu, Ag, Au and Al, but those are mostly the vacancy's formation. Five interstitials' anisotropies at rest in bcc metals came within 4% on average, though four were measured only as one range. No compound or saddle's anisotropy was checked. The k-mesh suits the barrier and the migration volume, in which its error mostly cancels, but is coarse for each state's own relaxation volume and dipole. ", "definitions": "Strain and stress are positive in tension. The conventional cell's a lies along x and its b in the plane of x and y, and tensors are listed as xx, yy, zz, yz, xz and xy. The elastic dipole is minus the formation energy's slope in the strain, with the atoms' chemical potentials fixed. The relaxation volume is that energy's slope in the pressure, where 1 Å³ is 6.24 meV/GPa. It's the crystal's change of volume at a fixed number of sites. An atom's listed neighbours are only its nearest, and may leave out bonds that are over about a tenth longer. So these volumes and the series leave out the new site that a vacancy's atom may take elsewhere, which its formation volume and enthalpy would include. The barrier is the saddle's energy over the lowest form's, which needn't lie beside it, and leaves out the defect's formation. The migration dipole is the saddle's less the mean over the lowest form's orientations, and a positive migration volume means that pressure raises the barrier. Under biaxial strain the crystal is a film on the named plane with a free face, and under uniaxial stress a bar along the named direction with free sides, both by linear elasticity. Slopes are for the printed orientation under each equivalent plane or direction. The series takes at each sign the one that lowers the energy most, as if the defect could turn, and does so for the form and the saddle separately, so it gives the easiest copy of this hop, which needn't be enough for long-range travel. The barrier's slopes hold only while a strain splits the lowest form's orientations by less than kT.", "notes": ["In this host even 6×6×6 k-points leave a solute's relaxation volume somewhat uncertain. ", "Another saddle on the path lay within 0.15 eV of this one, and could become the highest under strain."], "host_crystal": {"space_group": "Fm-3m", "a_b_c_Å": {"PBEsol": [4.054, 4.054, 4.054], "r²SCAN": [4.105, 4.105, 4.105], "RPBE": [4.211, 4.211, 4.211]}, "volume_per_atom_Å3": {"PBEsol": 16.65, "r²SCAN": 17.29, "RPBE": 18.67}, "bulk_modulus_GPa": {"PBEsol": 119, "r²SCAN": 103, "RPBE": 74}, "elastic_constants_in_PBEsol_GPa": {"C11": 144, "C12": 106, "C44": 53}}, "lowest_form": {"structure_in_PBEsol": {"point_group_within_0.04_Å": "4mm", "in_words": "One Zn has 12 Ag at 2.82 to 2.85 Å, and lies on a site of Ag, which in the perfect crystal has 12 neighbours at a mean 2.87 Å. A site of Ag, which in the perfect crystal has 12 neighbours at a mean 2.87 Å, is empty, with 12 Ag at 2.82 to 2.83 Å from its middle.", "nearest_atoms_Å": ["Zn 2.01 0.00 0.00", "Ag 0.01 1.98 0.00", "Ag 0.01 0.00 1.98", "Ag -4.01 2.00 0.00", "Ag -4.01 0.00 2.00", "Ag -2.01 2.00 2.00", "Ag 0.01 -1.98 0.00", "Ag 0.01 0.00 -1.98", "Ag -4.01 -2.00 0.00", "Ag -2.01 -2.00 2.00", "Ag -4.01 0.00 -2.00", "Ag -2.01 2.00 -2.00", "Ag -2.01 -2.00 -2.00", "Ag 2.03 2.00 2.00", "Ag 2.03 -2.00 2.00", "Ag 2.03 2.00 -2.00", "Ag 2.03 -2.00 -2.00", "Ag 4.05 2.00 0.00", "Ag 4.05 0.00 2.00", "Ag 4.05 -2.00 0.00"]}, "Bader_charges_and_volumes_in_PBEsol": "Zn +0.36 e and 13.4 Å³", "elastic_dipole_eV": {"PBEsol": [-6.1, -6.0, -6.0, 0.0, 0.0, 0.0], "r²SCAN": [-6.0, -5.6, -5.6, 0.0, 0.0, 0.0], "RPBE": [-4.1, -3.7, -3.7, 0.0, 0.0, 0.0]}, "relaxation_volume_Å3": {"PBEsol": -8.1, "r²SCAN": -8.9, "RPBE": -8.4}}, "saddle": {"structure_in_PBEsol": {"point_group_within_0.04_Å": "m", "in_words": "One Zn has 10 Ag at 2.56 to 2.90 Å, and lies 0.23 Å from a site of Ag, which in the perfect crystal has 12 neighbours at a mean 2.87 Å. One Ag lies between the sites, with 1 Zn at 2.56 Å and 3 Ag at 2.64 to 2.71 Å. A site of Ag, which in the perfect crystal has 12 neighbours at a mean 2.87 Å, is empty, with 10 Ag at 2.75 to 3.01 Å and 1 Zn at 3.06 Å from its middle. A second has the same distances.", "nearest_atoms_Å": ["Zn 1.65 -0.78 -0.78", "Ag -0.49 0.20 0.20", "Ag 1.60 1.34 1.34", "Ag -2.77 -0.76 -0.76", "Ag 3.48 -2.77 -0.73", "Ag 3.48 -0.73 -2.77", "Ag -2.71 1.30 1.30", "Ag -0.58 3.22 1.24", "Ag -0.58 1.24 3.22", "Ag -0.57 -2.64 -0.67", "Ag -0.57 -0.67 -2.64", "Ag 1.43 -2.73 -2.73", "Ag 3.50 1.29 -0.74", "Ag 3.50 -0.74 1.29", "Ag 1.42 -2.67 1.27", "Ag 1.42 1.27 -2.67", "Ag -0.58 -2.71 3.28", "Ag -0.58 3.28 -2.71", "Ag -2.60 3.29 -0.72", "Ag -2.60 -0.72 3.29"]}, "Bader_charges_and_volumes_in_PBEsol": "Zn +0.34 e and 13.2 Å³; Ag -0.01 e and 20.3 Å³", "elastic_dipole_eV": {"PBEsol": [-1.2, -6.0, -6.0, 0.5, 0.4, 0.4], "r²SCAN": [-1.3, -5.6, -5.6, 0.3, 0.4, 0.4], "RPBE": [0.0, -3.7, -3.7, 0.3, 0.3, 0.3]}, "relaxation_volume_Å3": {"PBEsol": -5.9, "r²SCAN": -6.5, "RPBE": -5.3}}, "hop": {"largest_moves_between_its_ends": "Ag by (0.0, 1.9, -1.9) Å", "barrier_eV": {"PBEsol": 0.58, "r²SCAN": 0.49, "RPBE": 0.43}, "migration_dipole_eV": {"PBEsol": [4.8, 0.0, 0.0, 0.5, 0.4, 0.4], "r²SCAN": [4.4, 0.1, 0.1, 0.3, 0.4, 0.4], "RPBE": [3.9, 0.2, 0.2, 0.3, 0.3, 0.3]}, "migration_volume_Å3": {"PBEsol": 2.2, "r²SCAN": 2.4, "RPBE": 3.1}, "slopes_of_the_barrier": {"meV_per_%_of_biaxial_strain": {"(1 1 1)": {"PBEsol": -1, "r²SCAN": -4, "RPBE": -5}, "(1 -1 -1), (1 1 -1), (1 -1 1)": {"PBEsol": -24, "r²SCAN": -21, "RPBE": -20}}, "meV_per_%_of_strain_under_uniaxial_stress": {"[1 0 0]": {"PBEsol": -48, "r²SCAN": -43, "RPBE": -37}, "[0 1 0], [0 0 1]": {"PBEsol": 20, "r²SCAN": 18, "RPBE": 15}}}, "classical_rates_with_an_assumed_prefactor_of_1e13_per_s": {"at_400_°C": {"log10_of_hops_per_s": {"PBEsol": 8.6, "r²SCAN": 9.3, "RPBE": 9.8}, "factor_at_1_GPa_of_pressure": {"PBEsol": 0.79, "r²SCAN": 0.77, "RPBE": 0.72}, "range_of_the_methods_in_decades": 1.1}}}, "agreement_of_the_methods": "Each of the defect's volumes and slopes has 3 methods. Of the 6 that aren't close to zero, they agree on every sign, and their range is a median 21% of the largest size.", "series_in_PBEsol": {"hydrostatic_pressure": {"volume_change_%": [-1.5, 0.0, 1.5], "pressure_GPa": [1.87, 0.0, -1.7], "lowest_form": {"mean_distance_from_Zn_to_its_12_nearest_Ag_Å": [2.822, 2.836, 2.851], "mean_distance_from_an_empty_site_of_Ag_to_its_neighbours_Å": [2.812, 2.828, 2.844]}, "saddle": {"mean_distance_from_Zn_to_its_8_nearest_Ag_Å": [2.72, 2.734, 2.749], "mean_distance_from_an_empty_site_of_Ag_to_its_neighbours_less_any_that_has_left_its_site_Å": [2.857, 2.873, 2.89]}, "barrier_eV": [0.606, 0.582, 0.558]}, "biaxial_strain_on_(1 1 1)_unless_another_is_named": {"strain_%": [-2.0, -1.0, 0.0, 1.0, 2.0], "stress_GPa": [-4.72, -2.18, 0.0, 1.84, 3.35], "volume_change_per_unit_strain": 1.12, "lowest_form": {"mean_distance_from_Zn_to_its_12_nearest_Ag_Å": [2.814, 2.825, 2.836, 2.847, 2.858], "mean_distance_from_an_empty_site_of_Ag_to_its_neighbours_Å": [2.801, 2.814, 2.828, 2.841, 2.855]}, "saddle": {"plane": ["(1 1 1)", "(1 1 1)", null, "(1 1 -1)", "(1 1 -1)"], "mean_distance_from_Zn_to_its_8_nearest_Ag_Å": [2.696, 2.715, 2.734, 2.742, 2.75], "mean_distance_from_an_empty_site_of_Ag_to_its_neighbours_less_any_that_has_left_its_site_Å": [2.85, 2.862, 2.873, 2.888, 2.902]}, "barrier_eV": [0.574, 0.58, 0.582, 0.554, 0.517]}, "uniaxial_stress_along_[1 0 0]_unless_another_is_named": {"strain_%": [-1.0, 0.0, 1.0], "stress_GPa": [-0.51, 0.0, 0.56], "volume_change_per_unit_strain": 0.15, "lowest_form": {"direction": ["[1 0 0]", null, "[0 1 0]"], "mean_distance_from_Zn_to_its_12_nearest_Ag_Å": [2.834, 2.836, 2.838], "mean_distance_from_an_empty_site_of_Ag_to_its_neighbours_Å": [2.826, 2.828, 2.829]}, "saddle": {"direction": ["[0 1 0]", null, "[1 0 0]"], "mean_distance_from_Zn_to_its_8_nearest_Ag_Å": [2.733, 2.734, 2.736], "mean_distance_from_an_empty_site_of_Ag_to_its_neighbours_less_any_that_has_left_its_site_Å": [2.871, 2.873, 2.875]}, "barrier_eV": [0.562, 0.582, 0.534]}}, "run_times": ["PBEsol relaxation and search for lower states of the perfect supercell, in the DFT code (108 atoms): 141 s on 16 vCPUs (AMD EPYC).", "PBEsol relaxation and search for lower states, in the DFT code (107 atoms): 485 s on 16 vCPUs (Intel Xeon).", "PBEsol relaxations and searches for lower states under strain of the perfect supercell, in the DFT code, 5 runs (108 atoms): 252 to 1,323 s each on 16 vCPUs (AMD EPYC, Intel Xeon).", "PBEsol relaxations and searches for lower states under strain, in the DFT code, 2 runs (107 atoms): 572 to 1,396 s each on 16 vCPUs (AMD EPYC, Intel Xeon).", "PBEsol relaxations and searches for lower states under strain, in the DFT code, in which at least one calculation stopped for want of memory (107 atoms): 339 s on 16 vCPUs (AMD EPYC).", "PBEsol relaxations and searches for lower states under strain, in the DFT code (107 atoms): 2,215 s on 32 vCPUs (Intel Xeon).", "PBEsol saddle search, in the DFT code (107 atoms): 440 s on 16 vCPUs (AMD EPYC).", "PBEsol saddle search and search for lower states, in the DFT code, in which at least one calculation stopped for want of memory (107 atoms): 693 s on 16 vCPUs (AMD EPYC).", "PBEsol saddle search and search for lower states, in the DFT code (107 atoms): 349 s on 32 vCPUs (AMD EPYC).", "PBEsol saddle searches and searches for lower states under strain, in the DFT code, in which at least one calculation stopped for want of memory, 3 runs (107 atoms): 339 to 1,349 s each on 16 vCPUs (AMD EPYC, Intel Xeon).", "PBEsol saddle searches and searches for lower states under strain, in the DFT code, 3 runs (107 atoms): 667 to 3,577 s each on 32 vCPUs (AMD EPYC, Intel Xeon).", "PBEsol saddle searches and searches for lower states under strain, in the DFT code, in which at least one calculation stopped for want of memory, 2 runs (107 atoms): 545 to 1,612 s each on 32 vCPUs (Intel Xeon).", "r²SCAN relaxation and search for lower states of the perfect supercell, in the DFT code (108 atoms): 236 s on 16 vCPUs (AMD EPYC).", "r²SCAN relaxation and search for lower states, in the DFT code (107 atoms): 534 s on 16 vCPUs (Intel Xeon).", "r²SCAN saddle search and search for lower states, in the DFT code, in which at least one calculation stopped for want of memory (107 atoms): 412 s on 16 vCPUs (AMD EPYC).", "r²SCAN saddle search and search for lower states, in the DFT code (107 atoms): 531 s on 32 vCPUs (AMD EPYC).", "RPBE relaxation and search for lower states of the perfect supercell, in the DFT code (108 atoms): 69 s on 16 vCPUs (AMD EPYC).", "RPBE relaxation and search for lower states, in the DFT code (107 atoms): 379 s on 16 vCPUs (Intel Xeon).", "RPBE saddle search and search for lower states, in the DFT code, in which at least one calculation stopped for want of memory (107 atoms): 577 s on 16 vCPUs (Intel Xeon).", "RPBE saddle search and search for lower states, in the DFT code (107 atoms): 420 s on 32 vCPUs (AMD EPYC 9755)."]}